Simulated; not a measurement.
{"formula": "K6Na14ZnTl18", "space_group": "Pm-3", "property": "orbital make-up of the electronic states", "method": {"name": "r²SCAN, with Löwdin's projections of the states", "program": "our DFT code", "known_error": "In our tests on 61 crystals, our DFT code and VASP agreed within 0.05 eV on a centre and 1 point on a share nine times in ten, but another choice of orbitals often changes a share by 10 to 60% of itself, and typically moves a centre by 0.1 eV, or by 0.3 for an early metal's d and 0.7 for a metal's p."}, "notes": ["Our DFT code projects the states on free atoms' orbitals, made orthogonal by Löwdin's method, and our own script averages over energy, so counts and shares are approximate.", "A shell's centre is the mean energy of the middle 80% of its filled states, over all its element's atoms, and its marks are the means around their 10% and 90% points. Its count includes its share of the bonds, so a formally empty shell has one too.", "In our tests against measurement (in arXiv:1505.05245 and arXiv:2007.11150), r²SCAN put the d states of Zn and Cd 1.6 to 3.2 eV too high.", "Energies are from the valence-band top, and states are counted down to −17 eV. A shell may have gaps between its marks, so its centre is a mean and needn't be a level. Weight in a distant band can pull a mark far out, and the centre too.", "The shares of the highest filled and the lowest empty state are means over any states that are degenerate with them. Those within 0.3 eV can differ, since a flatter band nearby can outweigh that state.", "The rest of the states lies in shells that aren't named, such as most elements' outer s, or in no orbital, as between the atoms. Most metals' empty p shells aren't projected on, so their neighbours' counts and shares take in part of that weight.", "These states are calculated without spin–orbit coupling, which would split Tl 6p, and could mix or swap the make-up of the band edges.", "The remaining notes are on the crystal's structure and ground state.", "With spin–orbit coupling a gap in r²SCAN is usually too narrow, so it needn't be nearer the real one than the gap without."], "caution": "The crystal's structure or ground state is in some doubt; see the notes after the results.", "values": {"filled_shells": {"K 3p": {"electrons_per_atom": 6.0, "centre_eV": -15.6, "lower_mark_eV": -15.7, "upper_mark_eV": -15.5}, "Zn 3d": {"electrons_per_atom": 10.0, "centre_eV": -7.38, "lower_mark_eV": -7.4, "upper_mark_eV": -7.1}, "Tl 6s": {"electrons_per_atom": 1.5, "centre_eV": -5.96, "lower_mark_eV": -8.4, "upper_mark_eV": -3.5}, "Tl 6p": {"electrons_per_atom": 2.2, "centre_eV": -1.72, "lower_mark_eV": -6.7, "upper_mark_eV": -0.2}}, "shares_within_0.3_eV_of_the_valence_band_top_percent": {"Tl 6p": 83, "Tl 6s": 9, "the rest": 7}, "shares_within_0.3_eV_of_the_conduction_band_bottom_percent": {"Tl 6p": 50, "Tl 6s": 17, "the rest": 33}, "shares_of_the_highest_filled_state_percent": {"Tl 6p": 87, "Tl 6s": 9, "the rest": 4}, "shares_of_the_lowest_empty_state_percent": {"Tl 6p": 70, "Tl 6s": 2, "the rest": 28}}, "structure": {"cell": {"a": 10.576}, "sites": [["K", "6f", 0.1881, 0, 0.5], ["Na", "6g", 0.3312, 0.5, 0], ["Na", "8i", 0.2809, 0.2809, 0.2809], ["Zn", "1a", 0, 0, 0], ["Tl", "6h", 0.2792, 0.5, 0.5], ["Tl", "12j", 0, 0.1534, 0.2521]], "relaxed_in": "r²SCAN", "starting_structure": "a calculated one from the Materials Project"}, "ground_state": {"method": "r²SCAN", "program": "our DFT code", "energy_above_hull_meV_per_atom": 1, "magnetic_order": "none"}, "notes_on_the_results": {"notes": ["The highest energy at which K 3p holds most of the states is −15.50 eV, and the next band begins 3.45 eV above that.", "The remaining notes are on the crystal's structure and ground state.", "In r²SCAN, a gap as narrow as this crystal's is often half the real one, or less."]}, "run_times": {"this_property": ["Our DFT code, r²SCAN single point with density of states (39 atoms, 3×3×3 k-mesh, 6×6×6 k-mesh for the density of states): 80 s on 16 vCPUs (AMD EPYC)."]}}